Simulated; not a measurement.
{"step": "As–H → H in one of that atom's back bonds, in a cell of charge −1", "site": "a dangling bond on As, backed by one Al, one Ga and one In", "place": "1.0 Å into the In₀.₅Ga₀.₅As from interface 2, the lower As-terminated (001) face of In₀.₅Ga₀.₅As under Al₂O₃", "stack": "Al₂O₃ on As-terminated In₀.₅Ga₀.₅As(001)", "series": ["H that leaves one passivated site, to end in a back bond (at H107, a dangling bond on As, backed by one Al, one Ga and one In) in a stack of Al₂O₃ on As-terminated In₀.₅Ga₀.₅As(001), by the charge", "the step X–H → H in one of that atom's back bonds, in a cell of charge −1 (X is the site's own atom), at the dangling bonds in a stack of Al₂O₃ on As-terminated In₀.₅Ga₀.₅As(001)"], "model": "The clean cell has 247 atoms and is 11.8 × 11.7 Å in the plane. It repeats 20 Å of In₀.₅Ga₀.₅As and 12 Å of amorphous Al₂O₃, with no vacuum. The cell is a periodic stack of 20 Å of In₀.₅Ga₀.₅As(001), at its own r²SCAN lattice in the plane, and 12 Å of amorphous Al₂O₃, of about 3.2 g/cm³. The alloy is ordered, with In and Ga in alternate planes that are normal to the interface. The channel's two faces have 13 As–Al and 4 As–H bonds, and 4 As–As between their own atoms. The film has just enough oxygen to close every shell. The learned potentials NEP89 and PET-MAD melted the film and cooled it over about 110 ps, with restraints that kept the faces' chosen bonds, the layers and a small dipole, and kept it from crystallising. It was chosen from several such quenches for a clean gap and a weak field in the channel, in r²SCAN. r²SCAN made and undid 12 defects in it, to let it settle, and relaxed its atoms and its period. A real interface has many local structures, and this is only one model. Its faces' As was allowed to bond to the film's metal but not to O, which sets a large dipole. Seven As atoms there are threefold. In HSE06 the film's bands, and probably its defects' levels with them, lie 1.7 eV lower against the channel than on a cation-terminated (001) face, and the barrier for electrons is 1.1 eV in place of 2.8. Measured barriers are nearer the latter.", "method": "Plane-wave PAW DFT, with waves that fade out about a cutoff of 510 eV and end at 561, the one k-point (¼, ¼, ¼) and 0.01 eV of Gaussian smearing. A model of springs sketched routes for this step, with its possible partners and the sides from which they meet. PET-MAD and another learned potential followed those, and proposed 3 routes. The meta-GGA r²SCAN took a single point at each one's top, and relaxed the ends of each, with all atoms free in a fixed lattice.", "no_result": "No barrier could be calculated, as no route that was tried had both two stable ends and a converged band.", "each_route_in_r²SCAN": ["Its end relaxed to the start's bonds, or most of the way.", "Its end relaxed to the start's bonds, or most of the way.", "Its end relaxed to the start's bonds, or most of the way."], "what_one_route's_ends_relaxed_to_in_r²SCAN": {"start": [{"atom": "H248", "bonds_angstrom": {"As2": 1.519}}, {"atom": "As2", "bonds_angstrom": {"H248": 1.519, "Ga12": 2.436, "Al188": 2.511, "In13": 3.016}, "bond_angles_degrees": [80.0, 88.8, 96.4, 110.5, 123.5, 125.8]}, {"atom": "In13", "bonds_angstrom": {"As21": 2.709, "As18": 2.736, "As5": 2.783, "Al115": 2.792, "As2": 3.016}}], "end": [{"atom": "H248", "bonds_angstrom": {"As2": 1.516}}, {"atom": "As2", "bonds_angstrom": {"H248": 1.516, "Ga12": 2.457, "Al188": 2.538, "In13": 2.941}, "bond_angles_degrees": [92.7, 99.5, 101.8, 109.2, 121.4, 123.4]}, {"atom": "In13", "bonds_angstrom": {"As21": 2.71, "As18": 2.732, "Al115": 2.783, "As5": 2.819, "As2": 2.941}}]}, "run_times": ["r²SCAN relaxation (247 atoms): 162 s on 16 vCPUs (AMD EPYC).", "r²SCAN single point with a search for lower states in the DFT code (247 atoms): 108 s on 32 vCPUs (AMD EPYC).", "sketches of the reaction's routes from a model of springs: 5 s on 2 vCPUs (AMD EPYC).", "searches for saddles and their ends with a learned potential, and not DFT (247 atoms): 27 s on one shared H100.", "search of the reaction's routes with the learned potential PET-MAD (247 atoms): 686 s on 16 vCPUs (AMD EPYC).", "r²SCAN single point, 3 runs (247 atoms): 451 to 632 s each on 16 vCPUs (Intel Xeon).", "r²SCAN relaxation of a reaction's end in the DFT code, 6 runs (247 atoms): 462 to 1,492 s each on 16 vCPUs (AMD EPYC, Intel Xeon, Intel Xeon 6975P-C, Intel Xeon Platinum 8375C)."]}